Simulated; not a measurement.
{"title": "AsH₃(g) → AsH₂* + H*, at the two atoms of one dimer (bare Ge and bare B) on Ge(001)-2×1", "sort": "dissociative adsorption", "process": "epitaxy on Ge from the vapour, or its doping, pretreatment or contamination", "equation": "AsH₃(g) → AsH₂* + H*", "surface": "Ge(001)-2×1: rows of dimers, eight to a cell. It is clean. The site is the two atoms of one dimer (Ge and B), which are bare. In the equation, * marks a group on the surface.", "molecules": ["arsine"], "series": [{"series": "dissociative adsorption, as the site's atoms change (reaction: AsH₃(g) → AsH₂* + H*; crystal: Ge; face: (001)-2×1; cover of the other sites: none; site: the two atoms of one dimer)", "what_changes": "the site's atoms", "here": "at the two atoms of one dimer (bare Ge and bare B)"}, {"series": "dissociative adsorption, as the reaction changes (crystal: Ge; face: (001)-2×1; cover of the other sites: none; at the two atoms of one dimer (bare Ge and bare B))", "what_changes": "the reaction", "here": "AsH₃(g) → AsH₂* + H*"}], "method": {"slab": "The slab has 7 atomic layers, and was built at the bulk's r²SCAN+rVV10 lattice constants. Its lowest two layers are held, as is the underside's ending of H. The top's reconstruction and cover were chosen, and weren't tested against others. For this record DFT relaxed all but the 64 held atoms of the slab's 144 (BGe₁₁₁H₃₂), in a periodic cell of 16.00 by 16.00 Å at 90° (2.56 nm²) that is 25 Å high.", "dft": "Plane-wave PAW DFT in our DFT code, with a cutoff of 510 eV (around which the plane waves fade out), the single k-point (0.25, 0.25), Gaussian smearing of 0.02 eV and a dipole correction. Each gas is one molecule in a box, at the same cutoff. Structures were converged on r²SCAN+rVV10's own forces, to 0.03 eV/Å unless a doubt says otherwise, by our optimiser, in which a learned potential only chooses the next point. Each energy is then a single point with a search for lower electronic states, magnetic ones included. The values in HSE06-D3(BJ), rev-vdW-DF2 and RPBE are such single points on r²SCAN+rVV10's structures, and not those methods' own minima or saddles. RPBE has no dispersion term, so can put a state that dispersion binds, as it does a large adsorbed molecule, far too high.", "search": "Paths were searched with the potential PET-MAD (PET-MAD-S 1.6, learned from r²SCAN without spin), with D3(BJ) added. From 2 choices of reacting atoms it relaxed 312 poses with the bonds half made, tried to climb from 37 of them to saddles, and drove the bonds from 30 other starts, and found 33 paths, repeats included. The choices were of these sorts: AsH₂ goes to the Ge atom and H to the B atom; AsH₂ goes to the B atom and H to the Ge atom. Some of those tries were on this slab with its other bare atoms of group IV capped by H, since the potential can let them catch the fragments. A saddle from there was only a first guess on the bare slab. 3 of the lowest paths were then tried in DFT. The record gives one that runs downhill from the gas if there is one, and otherwise the lowest, preferring those without side reactions. Each saddle has a negative curvature in DFT, and was followed down on both sides. A lower path, or another reaction altogether, may exist. Any barrier between the gas and the path's start wasn't searched for in DFT.", "zero_point_terms": "They are harmonic, from the vibrations of 10 atoms at and around the reacting bonds, with all the others held. Each is for r²SCAN+rVV10's own states, and needn't suit a method whose value is between others.", "warnings": "The optimiser's points go through the program's interface for dynamics, which can warn of a trajectory's energy whenever the search jumps to an unrelated structure. A real change of electronic state at a given structure shows against its single point, and is then listed as a doubt."}, "known_errors": ["This sort of step missed our check against measurements. Against 3 measured activation energies of hydrides' and HCl's sticking on Si(001) and Ge(001), with zero-point terms added and the lowest of our mechanisms for each, r²SCAN+rVV10 was off by 0.33 eV on average (98% of their mean size), and too low in each. On the same structures the error was 0.26 eV (77%) in HSE06-D3(BJ), 0.21 eV (62%) in rev-vdW-DF2, 0.19 eV (57%) in RPBE. An apparent activation energy of sticking is only a rough measure of the saddle's energy from the gas.", "In 94 random steps of this kind, a second search with two to four times the tries found a path more than 0.1 eV lower, or one with no barrier, in 6, where barriers averaged 1.0 eV. Six slower ones hadn't ended, and neither search can find a mechanism that wasn't among its routes.", "On our structures, mostly of non-metals, VASP's single points repeated 133 of r²SCAN+rVV10's barriers to 0.008 eV on average (1% of their mean size), and 159 reaction energies to 0.012 eV (1%). A finer k-mesh moved such values by under 0.01 eV on average (under 1%), and by 0.17 eV at most.", "Energies are electronic ones, extrapolated to no smearing, with no zero-point, thermal or entropy terms and no spin–orbit coupling. They hold for this slab and coverage, and the slab's size wasn't varied for this case."], "reacting_bonds": {"site_and_mechanism": "AsH₂ goes to the B atom and H to the Ge atom", "bonds_to_form": ["As145–B12", "H146–Ge11"], "bonds_to_break": ["As145–H146"]}, "outcome": "One saddle was found on the path.", "values": [{"quantity": "barrier", "definition": "The energy of the saddle less that of the path's start.", "eV": {"r²SCAN+rVV10": 0.69, "HSE06-D3(BJ)": 0.76, "rev-vdW-DF2": 0.58, "RPBE": 0.6}, "agreement": "The slab's 3 methods with dispersion span 0.18 eV, or 26% of r²SCAN+rVV10's value.", "zero_point_term_to_add_eV": {"r²SCAN+rVV10": -0.13}}, {"quantity": "saddle's energy from the gas", "definition": "The energy of the saddle less that of the reactants apart. It's negative where the saddle lies below the gas's level.", "eV": {"r²SCAN+rVV10": -0.21, "HSE06-D3(BJ)": -0.38, "rev-vdW-DF2": -0.11, "RPBE": 0.31}, "agreement": "The slab's 3 methods with dispersion agree on the sign, and span 0.27 eV, or 129% of r²SCAN+rVV10's value. RPBE, without dispersion, has the opposite sign to r²SCAN+rVV10.", "zero_point_term_to_add_eV": {"r²SCAN+rVV10": -0.03}}, {"quantity": "reverse barrier", "definition": "The energy of the saddle less that of the path's end.", "eV": {"r²SCAN+rVV10": 1.37, "HSE06-D3(BJ)": 1.38, "rev-vdW-DF2": 1.22, "RPBE": 1.21}, "agreement": "The slab's 3 methods with dispersion span 0.16 eV, or 12% of r²SCAN+rVV10's value.", "zero_point_term_to_add_eV": {"r²SCAN+rVV10": -0.08}}, {"quantity": "adsorption energy", "definition": "The energy of the path's start less that of the reactants apart. It's negative where the gas binds. In that state B12–As145 formed already, though none of the step's bonds has parted. Only places near the reacting sites were searched.", "eV": {"r²SCAN+rVV10": -0.9, "HSE06-D3(BJ)": -1.14, "rev-vdW-DF2": -0.7, "RPBE": -0.29}, "agreement": "The slab's 3 methods with dispersion agree on the sign, and span 0.44 eV, or 49% of r²SCAN+rVV10's value. RPBE, without dispersion, has the same sign as r²SCAN+rVV10.", "zero_point_term_to_add_eV": {"r²SCAN+rVV10": 0.09}}, {"quantity": "reaction energy", "definition": "The energy of the path's end less that of the reactants apart. It's negative where the step releases energy. The product is the minimum in which this path ends, and may not be the lowest.", "eV": {"r²SCAN+rVV10": -1.58, "HSE06-D3(BJ)": -1.76, "rev-vdW-DF2": -1.33, "RPBE": -0.89}, "agreement": "The slab's 3 methods with dispersion agree on the sign, and span 0.43 eV, or 27% of r²SCAN+rVV10's value. RPBE, without dispersion, has the same sign as r²SCAN+rVV10.", "zero_point_term_to_add_eV": {"r²SCAN+rVV10": 0.05}}, {"quantity": "reaction energy to the lowest product found", "definition": "The same equation's energy, to the lowest product of a separate search over sites and conformers, which a learned potential proposed and DFT relaxed. No path to that product was calculated. This case's series take this value. Its route or site, before it relaxed: AsH₂ goes to the Ge atom and H to the B atom. In it Ge11 is bonded to B12, As145, Ge23 and Ge27; B12 is bonded to H146, Ge24, Ge28 and Ge11; As145 is bonded to H147, H148 and Ge11; H146 is bonded to B12.", "eV": {"r²SCAN+rVV10": -1.96, "HSE06-D3(BJ)": -2.12, "rev-vdW-DF2": -1.72, "RPBE": -1.35}, "agreement": "The slab's 3 methods with dispersion agree on the sign, and span 0.40 eV, or 20% of r²SCAN+rVV10's value. RPBE, without dispersion, has the same sign as r²SCAN+rVV10."}], "rate_constants": {"about": "log₁₀ of rates in s⁻¹ over one saddle at one site, by harmonic transition-state theory. Each takes its method's energies, and r²SCAN+rVV10's quantum vibrations of the atoms that the zero-point terms cover, with those under 50 cm⁻¹ raised to that. The spread is that of the methods with dispersion. It isn't the whole error, since tunnelling, other paths, anharmonic motion and the other atoms' entropy are left out. None is given where a barrier is too low for the theory, or from a molecule that the method binds by under 3kT. They haven't been checked against measurements, and aren't rates of growth or etching.", "tables": [{"of": "From the gas over the saddle. It's for a free site and an ideal gas at 1 Torr, and holds while adsorbed molecules mostly desorb again. None is given where they would mostly fill the site.", "rates": [{"celsius": 300, "log10_per_second": {"r²SCAN+rVV10": 3.9, "HSE06-D3(BJ)": null, "rev-vdW-DF2": 3.1, "RPBE": -0.7}}, {"celsius": 400, "log10_per_second": {"r²SCAN+rVV10": 3.7, "HSE06-D3(BJ)": null, "rev-vdW-DF2": 3.0, "RPBE": -0.2}}, {"celsius": 500, "log10_per_second": {"r²SCAN+rVV10": 3.6, "HSE06-D3(BJ)": null, "rev-vdW-DF2": 2.9, "RPBE": 0.1}}]}, {"of": "From the path's start over the saddle. The molecule can desorb instead, so this doesn't rank gases by how readily they react.", "rates": [{"celsius": 300, "log10_per_second": {"r²SCAN+rVV10": 7.8, "HSE06-D3(BJ)": 7.2, "rev-vdW-DF2": 8.8, "RPBE": 8.6}, "spread_in_decades": 1.6}, {"celsius": 400, "log10_per_second": {"r²SCAN+rVV10": 8.6, "HSE06-D3(BJ)": 8.1, "rev-vdW-DF2": 9.4, "RPBE": 9.2}, "spread_in_decades": 1.3}, {"celsius": 500, "log10_per_second": {"r²SCAN+rVV10": 9.2, "HSE06-D3(BJ)": 8.7, "rev-vdW-DF2": 9.9, "RPBE": null}, "spread_in_decades": 1.2}]}, {"of": "Backwards from the path's end over the saddle.", "rates": [{"celsius": 300, "log10_per_second": {"r²SCAN+rVV10": 1.6, "HSE06-D3(BJ)": 1.5, "rev-vdW-DF2": 2.9, "RPBE": 3.0}, "spread_in_decades": 1.4}, {"celsius": 400, "log10_per_second": {"r²SCAN+rVV10": 3.3, "HSE06-D3(BJ)": 3.2, "rev-vdW-DF2": 4.4, "RPBE": 4.5}, "spread_in_decades": 1.2}, {"celsius": 500, "log10_per_second": {"r²SCAN+rVV10": 4.6, "HSE06-D3(BJ)": 4.5, "rev-vdW-DF2": 5.6, "RPBE": 5.6}, "spread_in_decades": 1.1}]}]}, "states": {"about": "All of these are r²SCAN+rVV10's, unless a key names another method. An atom's number is its place in the cell, and a bonded neighbour is any atom within about 1.3 times the sum of the covalent radii, which at a saddle can be a mere contact. Energies count from the surface before the step, with any arriving gas far away. An imaginary wavenumber is from DFT's curvature along a direction that the optimiser's model gave, so its size is a lower limit. Stiff vibrations are the harmonic ones above 1300 cm⁻¹, of the atoms around the reacting bonds alone. Bader's charges are left out where their basins were doubtful, and on a slab with covalent bonds between like atoms, where their signs can mislead. Löwdin's are on another scale, and are too positive by the electrons that their orbitals miss, as their mean shows. Atoms' moments are Hirshfeld's. A slab's gap and edges are those of the whole thin slab at its k-points, surface states and underside included, so they aren't the material's own. Those points omit Γ, so they can overstate even the slab's gap, and serve only to compare states. Where a molecule has no bound empty level, its LUMO is a state of its box. The dipole is the whole cell's, and is positive where its positive end is on top.", "in_order": [{"state": "the surface before the step", "is": "a minimum", "bonded_neighbours_Å": {"Ge11": "B12 2.05, Ge23 2.45, Ge27 2.45", "B12": "Ge11 2.05, Ge28 2.06, Ge24 2.06"}, "loewdin_charges_e": {"Ge11": 0.2, "B12": -0.42, "mean of all atoms": 0.03}, "moments_muB": {"cell": 1.0, "Ge11": 0.34, "B12": 0.18}, "gap_eV": {"r²SCAN+rVV10": 0.49, "HSE06-D3(BJ)": 0.75}, "band_edges_from_the_vacuum_eV": {"r²SCAN+rVV10": {"highest_filled": -4.86, "lowest_empty": -4.37}, "HSE06-D3(BJ)": {"highest_filled": -4.89, "lowest_empty": -4.14}}, "dipole_e_Å": -0.07}, {"state": "the arriving gas", "is": "a molecule of AsH₃", "lengths_Å": {"As145–H146": 1.52}, "stiff_vibrations_per_cm": [2189, 2204, 2204], "bonded_neighbours_Å": {"As145": "H148 1.52, H147 1.52, H146 1.52", "H146": "As145 1.52"}, "loewdin_charges_e": {"As145": 0.09, "H146": 0.03, "mean of all atoms": 0.04}, "homo_lumo_gap_eV": {"r²SCAN+rVV10": 6.79, "HSE06-D3(BJ)": 6.85}}, {"state": "the path's start", "is": "a minimum", "energy_eV": -0.9, "lengths_Å": {"As145–B12": 2.02, "H146–Ge11": 3.75, "As145–H146": 1.5}, "stiff_vibrations_per_cm": [2204, 2230, 2242], "bonded_neighbours_Å": {"Ge11": "B12 2.17, Ge23 2.47, Ge27 2.47", "B12": "As145 2.02, Ge28 2.13, Ge24 2.13, Ge11 2.17", "As145": "H147 1.50, H146 1.50, H148 1.51, B12 2.02", "H146": "As145 1.50"}, "loewdin_charges_e": {"Ge11": 0.08, "B12": -0.61, "As145": 0.65, "H146": 0.04, "mean of all atoms": 0.03}, "moments_muB": {"cell": 1.0, "Ge11": 0.52}, "gap_eV": {"r²SCAN+rVV10": 0.44, "HSE06-D3(BJ)": 0.75}, "dipole_e_Å": 0.36}, {"state": "the saddle", "is": "a saddle", "energy_eV": -0.21, "lengths_Å": {"As145–B12": 2.05, "H146–Ge11": 1.99, "As145–H146": 1.71}, "angles_deg": {"H146–As145–B12": 88, "As145–H146–Ge11": 105}, "imaginary_wavenumber_per_cm": 879, "stiff_vibrations_per_cm": [2002, 2217], "bonded_neighbours_Å": {"Ge11": "B12 2.19, Ge27 2.47, Ge23 2.47, As145 2.94", "B12": "As145 2.05, Ge28 2.10, Ge24 2.11, Ge11 2.19", "As145": "H147 1.51, H148 1.53, H146 1.71, B12 2.05, Ge11 2.94", "H146": "As145 1.71"}, "loewdin_charges_e": {"Ge11": 0.14, "B12": -0.62, "As145": 0.48, "H146": 0.02, "mean of all atoms": 0.03}, "moments_muB": {"cell": 1.0, "Ge11": 0.24, "As145": 0.24}, "gap_eV": {"r²SCAN+rVV10": 0.5, "HSE06-D3(BJ)": 0.81}, "dipole_e_Å": 0.19}, {"state": "the path's end", "is": "a minimum", "energy_eV": -1.58, "lengths_Å": {"As145–B12": 2.09, "H146–Ge11": 1.54, "As145–H146": 3.45}, "stiff_vibrations_per_cm": [2032, 2111, 2135], "bonded_neighbours_Å": {"Ge11": "H146 1.54, B12 2.15, Ge27 2.47, Ge23 2.48", "B12": "As145 2.09, Ge28 2.10, Ge24 2.12, Ge11 2.15", "As145": "H147 1.52, H148 1.53, B12 2.09", "H146": "Ge11 1.54"}, "loewdin_charges_e": {"Ge11": 0.22, "B12": -0.57, "As145": 0.14, "H146": -0.03, "mean of all atoms": 0.03}, "moments_muB": {"cell": 1.0, "Ge15": 0.46}, "gap_eV": {"r²SCAN+rVV10": 0.55, "HSE06-D3(BJ)": 0.83}, "dipole_e_Å": -0.21}]}, "structures": {"about": "Positions in Å of the reacting groups and the atoms that hold them, with the vacuum along +z. The slab is periodic in its plane, so two bonded atoms may be printed a cell apart. The minima and saddles are r²SCAN+rVV10's.", "the path's start": "Ge11 9.00 8.00 15.16; B12 11.17 8.00 14.98; Ge23 8.13 5.93 14.13; Ge24 11.85 6.20 14.06; Ge27 8.13 10.07 14.13; Ge28 11.85 9.79 14.07; As145 11.86 8.00 16.88; H146 11.46 6.83 17.74; H147 11.47 9.16 17.75; H148 13.36 7.99 17.07", "the saddle": "Ge11 8.99 8.00 15.06; B12 11.18 8.00 14.99; Ge23 8.13 5.89 14.11; Ge24 11.87 6.22 14.10; Ge27 8.11 10.11 14.12; Ge28 11.89 9.78 14.11; As145 11.18 7.95 17.03; H146 9.48 7.71 16.97; H147 11.19 9.35 17.60; H148 12.31 7.33 17.85", "the path's end": "Ge11 9.08 7.95 15.27; B12 11.23 7.96 15.14; Ge23 8.16 5.95 14.14; Ge24 11.85 6.23 14.09; Ge27 8.11 9.90 14.10; Ge28 11.89 9.67 14.12; As145 12.02 7.80 17.07; H146 8.60 7.99 16.73; H147 11.85 9.26 17.48; H148 13.48 8.03 16.68"}, "run_times": ["relaxations with the learned potential PET-MAD and D3(BJ) (144 atoms): 30 s on 8 vCPUs (Intel Xeon).", "a run of our DFT code that needed more memory, 14 runs (144 to 148 atoms): 340 to 1,948 s each on 16 vCPUs (AMD EPYC, Intel Xeon).", "r²SCAN+rVV10 relaxation in our DFT code, with the learned potential PET-MAD choosing the steps, 9 runs (144 to 148 atoms): 231 to 1,307 s each on 32 vCPUs (AMD EPYC, Intel Xeon).", "r²SCAN+rVV10 single point in our DFT code, with a search for lower electronic states, 12 runs (144 to 148 atoms): 245 to 1,382 s each on 16 vCPUs (AMD EPYC, Intel Xeon, Intel Xeon 6975P-C).", "search for the step's paths with the learned potential PET-MAD and D3(BJ), 3 runs (148 to 162 atoms): 2,136 to 4,731 s each on 16 vCPUs (AMD EPYC, Intel Xeon).", "r²SCAN+rVV10 relaxation of a molecule in our DFT code, with the learned potential PET-MAD choosing the steps (4 atoms): 14 s on 8 vCPUs (AMD EPYC).", "r²SCAN+rVV10 single point of a molecule in our DFT code, with a search for lower electronic states (4 atoms): 15 s on 8 vCPUs (AMD EPYC).", "r²SCAN+rVV10 search for saddles and their ends in our DFT code, with the learned potential PET-MAD choosing the steps (148 atoms): 15,909 s on 32 vCPUs (Intel Xeon).", "rev-vdW-DF2 single point of a molecule in our DFT code, with a search for lower electronic states (4 atoms): 11 s on 8 vCPUs (AMD EPYC).", "RPBE single point of a molecule in our DFT code, with a search for lower electronic states (4 atoms): 7 s on 8 vCPUs (AMD EPYC).", "HSE06-D3(BJ) single point of a molecule in our DFT code, with a search for lower electronic states (4 atoms): 12 s on 8 vCPUs (AMD EPYC).", "rev-vdW-DF2 single point in our DFT code, with a search for lower electronic states, 2 runs (144 to 148 atoms): 287 to 371 s each on 16 vCPUs (AMD EPYC).", "RPBE single point in our DFT code, with a search for lower electronic states, 2 runs (144 to 148 atoms): 226 to 298 s each on 16 vCPUs (AMD EPYC).", "HSE06-D3(BJ) single point in our DFT code, with a search for lower electronic states, 2 runs (144 to 148 atoms): 41 to 50 s each on one H100.", "rev-vdW-DF2 single points on 3 structures in our DFT code, with a search for lower electronic states (148 atoms): 977 s on 16 vCPUs (AMD EPYC).", "RPBE single points on 3 structures in our DFT code, with a search for lower electronic states (148 atoms): 938 s on 16 vCPUs (Intel Xeon).", "HSE06-D3(BJ) single points on 3 structures in our DFT code, with a search for lower electronic states (148 atoms): 126 s on one H100.", "r²SCAN+rVV10 force constants by finite differences in our DFT code, 4 runs (144 to 148 atoms): 1,511 to 3,479 s each on 32 vCPUs (AMD EPYC, AMD EPYC 9755, Intel Xeon).", "r²SCAN+rVV10 force constants by finite differences in our DFT code (4 atoms): 38 s on 8 vCPUs (AMD EPYC).", "search for the lowest product with the learned potential PET-MAD and D3(BJ) (148 atoms): 292 s on 16 vCPUs (Intel Xeon)."]}